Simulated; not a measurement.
{"formula": "Cu2HgSiTe4", "space_group": "I-42m", "property": "self-trapping of a carrier as a small polaron", "of": {"carrier": "hole"}, "method": {"name": "r²SCAN+rVV10 supercell at one k-point, searched from several distortions in PBEsol, with the carrier's self-interaction avoided by taking its energy from an orbital of the distorted, neutral cell and its forces from a run with a twentieth of it", "program": "VASP 6.6.1, with our DFT code for the permittivities", "known_error": "In 34 cases in oxides and halides, of which only three were free holes, it agreed with measurement on whether a carrier traps itself."}, "notes": ["A starting distortion around a single atom was calculated for Te and Cu, and for no other element.", "The values leave out spin–orbit coupling.", "The remaining notes are on the crystal's structure and ground state.", "The ground state's two gaps alone don't show whether spin–orbit coupling has inverted the bands.", "r²SCAN+rVV10 puts Cu's and Ag's filled d levels too high, so such a compound's gap is typically 0.6 to 1.1 eV too narrow, and can close.", "With spin–orbit coupling a gap in r²SCAN+rVV10 is usually too narrow, unless the bands are inverted, so it needn't be nearer the real one than the gap without."], "values": {"trapping_energy_eV": 0.0}, "structure": {"cell": {"a": 6.116, "c": 11.78}, "sites": [["Cu", "4d", 0, 0.5, 0.25], ["Hg", "2a", 0, 0, 0], ["Si", "2b", 0, 0, 0.5], ["Te", "8i", 0.2295, 0.2295, 0.3646]], "relaxed_in": "r²SCAN+rVV10", "starting_structure": "a calculated one from the Materials Project"}, "ground_state": {"method": "r²SCAN+rVV10", "program": "our DFT code", "energy_above_hull_meV_per_atom": 0, "magnetic_order": "none"}, "notes_on_the_results": {"notes": ["The supercell has 48 atoms, and its images lie 11.3 Å apart. In that cell, at one mean-value k-point, away from Γ, VASP relaxed four starting distortions with PBEsol, in which none bound the hole, and then the likeliest of them with r²SCAN+rVV10. In r²SCAN+rVV10, at that k-point, the undistorted cell's highest filled orbital is 48% on Te and 48% on Cu, counting only what lies within spheres about the atoms.", "No self-trapped hole was found. From the likeliest starting structure it spread too far to count as localised in both functionals, even when the forces that it exerts on the atoms were artificially increased. So the trapping energy is given as 0. A large polaron, wider than the cell, isn't ruled out."]}, "run_times": {"this_property": ["Our DFT code, r²SCAN single point, 2 runs (8 atoms): 7 s (75 k-points) and 16 s (200 k-points) on 4 vCPUs (AMD EPYC).", "Our DFT code, r²SCAN single point with band energies, 3 runs (8 atoms, 5×5×5 k-mesh): from 11 s (bands at 3 k-points) to 19 s (bands at 70 k-points) on 4 vCPUs (AMD EPYC), summing to 43 s.", "Our DFT code, r²SCAN DFPT permittivity and Born charges with their ground state (8 atoms, 75 k-points): 3.9 min on 16 vCPUs (AMD EPYC).", "Our DFT code, r²SCAN DFPT Γ-point phonons with their ground state (8 atoms, 75 k-points): 12 min on 16 vCPUs (AMD EPYC)."]}}